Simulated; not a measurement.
{"formula": "HoNiSb", "space_group": "F-43m", "property": "an insulator's optical gap, which is its quasiparticle gap less the exciton's binding", "method": {"name": "G₀W₀ with the Wannier–Mott model, starting from the crystal as relaxed in r²SCAN", "program": "dft", "as_run": ["Optical gap by G₀W₀, with the Wannier–Mott model in place of the Bethe–Salpeter equation, in the DFT code, from r²SCAN's states on its structure from r²SCAN. Spin–orbit coupling, phonons and the ions' screening are left out."], "by_quantity": ["optical gap: G₀W₀ and the Wannier–Mott model, for the lowest exciton, which may be dark or indirect; estimated for the indirect exciton, with the direct one at 1.44 eV, and with the binding by the Wannier–Mott model"], "in_general": "The lowest singlet exciton's binding energy is taken off G₀W₀'s gap from r²SCAN. Spin–orbit coupling, phonons and the ions' screening are left out. The result missed 45 measured optical gaps above 3 eV by 0.4 eV on average, against HSE06's 0.8. It averaged 0.3 eV too low above 5 eV. Those tests extrapolated the basis, where this calculation takes the DFT code's correction for it, and their errors needn't hold where compact d or f levels form a band edge. The DFT code calculates the quasiparticle levels and solves the equation. Our own scripts extrapolate both in k-points, apply the DFT code's correction for the incomplete basis, subtract the binding from the gap, and use the Wannier–Mott formula for an exciton that is too wide.", "caveats": ["No parameter was fitted to measurement, but r²SCAN is G₀W₀'s usual start here because it came nearest to measured gaps in tests, which may have included this crystal.", "Our PAW files hold the 4f electrons of Ho in the core, as those of a trivalent ion, so its 4f moments and levels are left out unless a method treats that shell by name."]}, "notes": ["Optical gap by G₀W₀, with the Wannier–Mott model in place of the Bethe–Salpeter equation, in the DFT code, from r²SCAN's states on its structure from r²SCAN. Spin–orbit coupling, phonons and the ions' screening are left out."], "caution": "Some of these results are doubtful; see the notes after them.", "values": {"optical_gap_by_G₀W₀_and_the_Wannier–Mott_model_in_eV": "0.54 (estimated for the indirect exciton, with the direct one at 1.44 eV, and with the binding by the Wannier–Mott model)", "energy_of_the_lowest_direct_exciton_by_G₀W₀_and_the_Wannier–Mott_model_in_eV": 1.44, "excess_of_the_least_direct_gap_over_the_band_gap_by_G₀W₀_before_the_exciton_in_eV": 0.9, "binding_energy_of_the_exciton_that_the_optical_gap_counts_in_eV": "0.01 (by the Wannier–Mott model)", "band_gap_by_G₀W₀_before_the_exciton_in_eV": 0.55, "is_found_to_have_a_dark_or_weak_lowest_exciton_with_no_bright_line_within_0.4_eV_(counted_as_no_if_its_brightness_isn't_calculated)": false}, "structure": {"cell": {"a": 6.286}, "sites": [["Ho", "4a", 0, 0, 0], ["Ni", "4c", 0.25, 0.25, 0.25], ["Sb", "4b", 0.5, 0.5, 0.5]], "relaxed_in": "r²SCAN", "starting_structure": "a measured one from the Crystallography Open Database"}, "notes_on_the_results": {"notes": ["Band gap by G₀W₀: 0.55 eV, indirect, from Γ to X. The least direct gap is 1.45 eV, at a point near k = (0.14, 0.04, 0.01). Here k is in the reciprocal axes of the conventional cell.", "The bands' curvature at r²SCAN's least direct gap suggests an exciton with a radius of 43 Å, too wide for the equation's k-meshes, so the equation wasn't tried. The Wannier–Mott model stands in, with r²SCAN's masses and an electronic permittivity of 16.69 by perturbation theory. It gives a binding energy of 0.01 eV. The exciton's brightness isn't calculated.", "Optical gap: 0.54 eV, with a numerical error of about 0.25 eV. That error's share from the basis isn't measured for this crystal, but is taken as 40% of G₀W₀'s correction for it, and at least 0.25 eV. The optical gap is an estimate of the indirect exciton's energy. Only the direct exciton is calculated, which lies at 1.44 eV, and the indirect one is taken to be bound as strongly. Light makes an indirect exciton only with a phonon, so absorption begins weakly.", "The compact d levels of Ni converge very slowly with the basis in GW, so where they form a band edge, the gap rests on the DFT code's correction for that basis, and may be off by a few tenths of an eV. If the gap lies between d levels of Ni, it is among the least sure in GW, and two starts can differ by over 0.5 eV. The 4f electrons of Ho are held in the core, so this is the gap between the other bands, and any 4f level inside it is missed. Spin–orbit coupling on Sb can narrow the gap by tenths of an eV or more where its p or d states form a band edge, above all a degenerate one, and any change that the coupling has been found to make in this crystal's gap by another method is a guide to how much."], "on_the_method": {"caveats": ["The bands' curvature at r²SCAN's least direct gap suggests an exciton with a radius of 43 Å, too wide for the equation's k-meshes, so the equation wasn't tried. The Wannier–Mott model stands in, with r²SCAN's masses and an electronic permittivity of 16.69 by perturbation theory. It gives a binding energy of 0.01 eV.", "The optical gap is an estimate of the indirect exciton's energy.", "The compact d levels of Ni converge very slowly with the basis in GW, so where they form a band edge, the gap rests on the DFT code's correction for that basis, and may be off by a few tenths of an eV."], "uncertainty_of_the_calculation": {"optical gap": "0.25 eV"}}}, "run_times": {"this_calculation": ["G₀W₀@r²SCAN quasiparticle energies with their ground state, 2 runs (3 atoms, 163 bands, 100 eV screening cutoff): 63 s (128 k-points) and 4.3 min (7×7×7 k-mesh) on 4 vCPUs (Intel Xeon).", "G₀W₀@r²SCAN quasiparticle energies without the basis correction, with their ground state (3 atoms, 7×7×7 k-mesh, 163 bands, 100 eV screening cutoff): 1.8 min on 4 vCPUs (Intel Xeon).", "G₀W₀@r²SCAN quasiparticle energies with the basis correction, with their ground state (3 atoms, 7×7×7 k-mesh, 119 bands, 100 eV screening cutoff): 1.8 min on 4 vCPUs (Intel Xeon).", "r²SCAN single point with band energies, 3 runs (3 atoms): from 4 s (9×9×9 k-mesh, bands at 1 k-point) to 8 s (9×9×9 k-mesh, bands at 53 k-points) on 4 vCPUs (Intel Xeon), summing to 18 s.", "r²SCAN DFPT permittivity and Born charges with their ground state (3 atoms, 9×9×9 k-mesh, 12×12×12 non-uniform k-mesh for the field's response in a reduced basis): 1.7 min on 4 vCPUs (Intel Xeon).", "Together these used 44 vCPU-minutes."]}}